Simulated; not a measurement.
{"property": "binding energies and charge levels of a defect pair", "host": "bulk 2H-WS₂", "formula": "WS2", "space_group": "P6_3/mmc", "defect": "Re on a site of W next to a vacancy of S", "symbol": "Re_W–v_S", "method": "The defects' values and the gaps are calculated by DFT, and not measured. The main ones are the hybrid HSE06's, with r²SCAN's beside them where those were obtained. The program is the DFT code, a plane-wave PAW code, at 420 eV, with one mean-value k-point in each supercell. In every functional the cell is held at the measured lattice, and the host's sites and the distances between them are r²SCAN's. At each charge r²SCAN relaxed many starts in the small cell (sites, bonds made or broken, spins and random moves), and the best of those in the main cell. HSE06 then relaxed the best few at the charges that might be stable, with further starts where a carrier might settle on one atom. Charged cells have Kumagai and Oba's correction (Phys. Rev. B 89, 195205), by our own code, with the static permittivity. Band edges are the perfect crystal's in the same functional, a hybrid's from a coarse mesh plus r²SCAN's change to a fine one, and they aren't shifted to the measured gap. As a check of the size, r²SCAN's lowest structures were relaxed again in the large cell. There is no spin–orbit coupling, dispersion term or vibrational energy. Each run's spin is collinear and fixed. Open shells with no net spin were tried only on dangling bonds in a covalent crystal, or where some moments had turned over by themselves. Holes on separate anions were mostly tried only with parallel spins, so their net spin is undecided.", "known_error": "Against 60 measured levels of pairs, most of them in Si and none a deep one in an oxide, this method's HSE06 missed by 0.09 eV on average and by at most 0.42, so close levels or spins may be in the wrong order, and 14 of the 60 came out metastable or at or beyond a band's edge. Against 18 measured binding energies HSE06 missed by 0.21 eV on average and by at most 0.74, nearly always binding too strongly. Other functionals' values weren't checked against measurements. Levels in wide-gap oxides and nitrides are probably less sure, since they move with the share of exact exchange. The large cell moved about 95% of r²SCAN's levels and bindings by 0.09 eV or less, though it tends to move a layered host's further. Searching 61 defects again, with three times the random moves, found a lower state in HSE06 for 5 of them, by 0.2 to 0.5 eV, and at 7 of 183 stable charges.", "definitions": "The two parts are nearest neighbours of their kinds of site, and an interstitial lies beside its partner or on an atom beside it. A binding energy is the separate parts' energy less the pair's, so it's positive where they attract. At a fixed charge the parts share it in the cheapest way that their counted states allow, which may leave a hole (h⁺) or an electron (e⁻) to the crystal. At a given Fermi level each has its own stable charge, and electrons come and go at that level. A neutral defect is the lowest of its neutral state and its charged ones with their carriers given to the crystal, at the band's edge or self-trapped. Each charge has the lowest sites, shape and spin that were found for it, so a level may join states on unlike sites. Levels are thermodynamic. Stable charges, structures and unlabelled values are HSE06's. A level at or just beyond an edge is of a localised state, and may lie inside the real gap, above all where HSE06's is too narrow. Another functional's values are for the same charges, from its own valence band, and may lie outside its own gap. They're left out where no such state was obtained in it, or its lowest isn't counted. A state isn't counted if a carrier has over 30% of its weight spread on the far half of the atoms, so shallow, hydrogen-like levels are missing, and such a donor or acceptor shows as charged across the gap. Nor is one in which the host breaks down at an extreme charge, by joining its anions with more holes than the parts bring or by further atoms leaving their sites, though most that have a milder charge's shape do count, as do most pairs with v_O at +2. Such states weren't searched in full. A state's energy is its cell's less the perfect cell's, with its electrons exchanged at the valence band's top and no reservoir for its atoms. Its nearest atoms are in Å from its middle. An atom's moment is the spin in its share of the cell, which can be a neighbour's dangling bond's. A small v is a vacancy.", "notes_with_values_in_HSE06_unless_they_name_another_method": ["Some of these results are doubtful; see the notes after them."], "band_gap_eV": {"HSE06": 1.51, "r2SCAN": 1.09}, "binding_energies": {"at_fixed_charge": [{"reaction": "Re_W(+1) + v_S(0) → Re_W–v_S(+1)", "binding_eV": {"HSE06": 0.08, "r2SCAN": 0.11, "r2SCAN_in_the_large_cell": 0.11}}, {"reaction": "Re_W(0) + v_S(0) → Re_W–v_S(0)", "binding_eV": {"HSE06": 1.01, "r2SCAN": 0.98, "r2SCAN_in_the_large_cell": 0.98}}, {"reaction": "Re_W(0) + v_S(-1) → Re_W–v_S(-1)", "binding_eV": {"HSE06": 1.19, "r2SCAN": 1.13, "r2SCAN_in_the_large_cell": 1.13}}], "by_fermi_level_in_HSE06": [{"fermi_level": "the valence band's top", "reaction": "Re_W(+1) + v_S(0) → Re_W–v_S(+1)", "binding_eV": {"HSE06": 0.08}}, {"fermi_level": "mid-gap", "reaction": "Re_W(+1) + v_S(0) + e⁻ → Re_W–v_S(0)", "binding_eV": {"HSE06": 0.7}}, {"fermi_level": "the conduction band's bottom", "reaction": "Re_W(-1) + v_S(-1) → Re_W–v_S(-1) + e⁻", "binding_eV": {"HSE06": 1.15}}], "between_neutral_defects_in_HSE06": {"binding_eV": {"HSE06": 1.01}, "with_their_carriers_in_the_crystal": []}, "further_apart_in_r2SCAN": {"charge": 1, "about": "Some pairings beyond nearest neighbours, on the nearest pair's kinds of site, each relaxed once at its spin, with no search. A negative energy means that it's bound more strongly.", "pairings": [{"sites_apart_Å": 3.96, "energy_above_the_nearest_pair_eV": {"r2SCAN": 0.12}}, {"sites_apart_Å": 4.6, "energy_above_the_nearest_pair_eV": {"r2SCAN": 0.09}}, {"sites_apart_Å": 5.06, "energy_above_the_nearest_pair_eV": {"r2SCAN": 0.07}}]}}, "stable_charges_in_HSE06": [1, 0, -1], "charge_transition_levels": [{"transition": "(+1/0)", "above_valence_band_eV": {"HSE06": 0.13, "r2SCAN": -0.01, "r2SCAN_in_the_large_cell": 0.02}, "below_conduction_band_in_HSE06_eV": 1.38}, {"transition": "(0/-1)", "above_valence_band_eV": {"HSE06": 0.92, "r2SCAN": 0.74, "r2SCAN_in_the_large_cell": 0.71}, "below_conduction_band_in_HSE06_eV": 0.59}], "parts_alone": {"Re_W": {"stable_charges_in_HSE06": [1, 0, -1], "charge_transition_levels": [{"transition": "(+1/0)", "above_valence_band_eV": {"HSE06": 1.06, "r2SCAN": 0.87, "r2SCAN_in_the_large_cell": 0.89}, "below_conduction_band_in_HSE06_eV": 0.44}, {"transition": "(0/-1)", "above_valence_band_eV": {"HSE06": 1.47, "r2SCAN": 1.18, "r2SCAN_in_the_large_cell": 1.19}, "below_conduction_band_in_HSE06_eV": 0.03}]}, "v_S": {"stable_charges_in_HSE06": [0, -1], "charge_transition_levels": [{"transition": "(0/-1)", "above_valence_band_eV": {"HSE06": 1.09, "r2SCAN": 0.89, "r2SCAN_in_the_large_cell": 0.86}, "below_conduction_band_in_HSE06_eV": 0.42}]}}, "states": [{"method": "HSE06", "charge": 1, "stable_for_fermi_levels_eV": [0.0, 0.13], "net_spin_μB": 0, "structure": "One Re lies on a 6-fold site of W, with 5 S at 2.34 to 2.37 Å. A 3-fold site of S is empty, 2.38 Å from the Re.", "energy_eV": {"HSE06": 422.88}, "of_which_Kumagai_Oba_correction_eV": 0.045, "nearest_atoms": ["Re 0.00 0.87 0.81", "S 0.01 -0.86 2.37", "S 1.54 1.84 2.31", "S -1.54 1.85 2.31", "S 1.52 1.76 -0.78", "S -1.52 1.77 -0.77", "W -1.52 -1.74 0.80", "W 1.52 -1.74 0.80", "S -1.53 -3.53 -0.78", "S -3.07 -0.87 -0.78", "S 3.08 -0.87 -0.79", "S 1.54 -3.54 -0.78", "W 3.12 0.94 0.77", "W -3.11 0.94 0.77", "W 1.57 3.65 0.74", "W -1.57 3.66 0.74"]}, {"method": "HSE06", "charge": 0, "stable_for_fermi_levels_eV": [0.13, 0.92], "net_spin_μB": 1, "structure": "One Re lies on a 6-fold site of W, with 5 S at 2.34 to 2.37 Å. A 3-fold site of S is empty, 2.47 Å from the Re. Its largest moments, in μB, are 0.51 on Re, 0.19 on W and 0.18 on W.", "energy_eV": {"HSE06": 423.012}, "of_which_Kumagai_Oba_correction_eV": 0, "nearest_atoms": ["Re 0.00 0.91 -0.83", "S 0.00 -0.87 -2.35", "S 1.58 1.83 -2.31", "S -1.58 1.83 -2.31", "W -1.48 -1.81 -0.77", "W 1.48 -1.81 -0.77", "S 1.51 1.74 0.79", "S -1.51 1.74 0.78", "S -3.05 -0.92 0.81", "S 3.06 -0.92 0.81", "S -1.52 -3.58 0.82", "S 1.53 -3.59 0.82", "W 3.13 0.90 -0.74", "W -3.12 0.90 -0.74", "W 1.57 3.62 -0.73", "W -1.57 3.63 -0.73"]}, {"method": "HSE06", "charge": -1, "stable_for_fermi_levels_eV": [0.92, 1.51], "net_spin_μB": 0, "structure": "One Re lies on a 6-fold site of W, with 5 S at 2.34 to 2.36 Å. A 3-fold site of S is empty, 2.54 Å from the Re.", "energy_eV": {"HSE06": 423.932}, "of_which_Kumagai_Oba_correction_eV": 0.258, "nearest_atoms": ["Re -0.81 -0.47 -0.86", "W 2.34 -0.30 -0.73", "S -0.76 -2.30 -2.31", "W 0.91 2.18 -0.73", "S -2.37 0.49 -2.31", "S 0.76 0.44 -2.33", "S -0.74 -2.16 0.79", "S -2.24 0.43 0.79", "S -0.69 3.10 0.83", "S 2.34 -2.15 0.83", "S 2.39 3.12 0.86", "S 3.90 0.51 0.86", "W -2.33 -3.16 -0.72", "W -3.90 -0.44 -0.72", "W 0.80 -3.14 -0.72", "W -2.32 2.26 -0.71"]}], "search": {"charges_tried": [-3, -2, -1, 0, 1, 2, 3], "r2SCAN_relaxations_in_the_small_cell": 260, "r2SCAN_relaxations_in_the_main_cell": 10, "HSE06_relaxations": 3}, "host_crystal": {"lattice": "measured (Schutte et al., Journal of Solid State Chemistry, 1987, doi:10.1016/0022-4596(87)90057-0), with the atoms relaxed in r²SCAN", "primitive_cell_Å": ["3.1530 0.0000 0.0000", "-1.5765 2.7306 0.0000", "0.0000 0.0000 12.3230"], "atoms_Å": ["W 0.0000 1.8204 3.0808", "W 1.5765 0.9102 9.2423", "S 0.0000 1.8204 7.6779", "S 1.5765 0.9102 4.6451", "S 1.5765 0.9102 1.5164", "S 0.0000 1.8204 10.8066"], "static_permittivity_in_r2SCAN_xx_yy_zz": [13.4, 13.4, 5.8], "supercells": {"small": {"atoms": 72, "nearest_image_Å": 10.9}, "main": {"atoms": 120, "nearest_image_Å": 12.6, "matrix": [[0, -4, 0], [1, 0, 1], [-5, -3, 0]], "k_point": [0.23, 0.27, 0.25]}, "large": {"atoms": 240, "nearest_image_Å": 17.6}}}, "notes_on_the_results": {"notes_with_values_in_HSE06_unless_they_name_another_method": ["HSE06's donor level of Re_W is probably too deep, since a review's effective-mass estimate (Krasheninnikov and others, Beilstein J. Nanotechnol. 17, 454) is 0.1 to 0.2 eV for the ionisation of such dopants in bulk crystals like MoS₂."]}, "run_times": ["search of many r²SCAN relaxations, four at a time, in the small cell, 12 runs (71 to 72 atoms): 548 to 1,614 s each on 16 vCPUs (AMD EPYC).", "r²SCAN relaxation, in the main cell, 17 runs: 48 to 222 s each on 8 vCPUs (AMD EPYC, Intel Xeon).", "HSE06 band edges, in the primitive cell (6 atoms): 13 s on 32 vCPUs (AMD EPYC).", "r²SCAN band edges, in the primitive cell, 2 runs (6 atoms): 6 to 11 s each on 32 vCPUs (AMD EPYC).", "HSE06 relaxation, in the main cell, 4 runs: 6 to 13 s each on one H100.", "r²SCAN relaxation, in the large cell, 4 runs: 4 to 8 s each on one H100."]}